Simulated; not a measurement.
{"formula": "MgNi2IrC", "space_group": "P4/mmm", "property": "optical response and colour of a metal", "method": {"name": "r²SCAN", "program": "dft", "known_error": "In our tests on 21 metals, its reflectance near 633 nm missed the measured one by 4 percentage points in the median, but by 19 to 28 in copper, TiN and AuAl₂, and in an earlier test by 38 in VN."}, "notes": ["The spectrum is that of independent particles, without local fields or spin–orbit coupling. The free electrons' damping isn't calculated, but taken as 0.1 eV. The transitions between bands are smeared by 0.1 eV, and their lifetimes, which would smooth peaks and dips, are left out.", "A reflectance is a flat surface's at normal incidence, and the colour is that of its mirror reflection in daylight. They and ε are means over polarisations. The film is free-standing and has that mean ε, and the sunlight is AM1.5G. The sphere is far smaller than the wavelength, and a value for a range is a mean over photon energy.", "These are the figures of the magnetic order that is given, and can change much with that order. The plasma energy and colour can be far off if the moments are false.", "The lowest plasmon is taken as the first energy at which ε₁ rises through zero with an ε₂ under 2, or under 5 if that zero is sharp. The strongest peak of energy loss can lie far higher. Over 8 eV ε₁ often grazes zero, so the plasmon can be many eV wide, and another zero could have counted. Its energy hasn't been tested against measurement."], "caution": "The crystal's structure or ground state is in some doubt; see the notes after the results.", "structure": {"cell": {"a": 3.864, "c": 3.956}, "sites": [["Mg", "1a", 0, 0, 0], ["Ni", "2e", 0, 0.5, 0.5], ["Ir", "1c", 0.5, 0.5, 0], ["C", "1d", 0.5, 0.5, 0.5]], "relaxed_in": "r²SCAN", "starting_structure": "a calculated one from the Alexandria database"}, "values": {"unscreened_plasma_energy_of_free_electrons_eV": 3.71, "least_unscreened_plasma_energy_over_polarisations_eV": 3.55, "polarisation_of_plasmon_and_onset": "along c", "lowest_plasmon_eV": 16.29, "interband_onset_eV": null, "reflectance_percent": {"450 nm": 43, "550 nm": 49, "633 nm": 51, "650 nm": 51}, "permittivity_at_633_nm": {"ε1": 1.3, "ε2": 18}, "interband_ε2": {"0.5 eV": 22, "0.75 eV": 36, "1 eV": 27, "1.25 eV": 25, "1.5 eV": 20, "2 eV": 18, "3 eV": 9.4, "5 eV": 6.2}, "colour_CIELAB": {"L*": 75, "a*": 0, "b*": 6, "C*": 6}, "sunlight_absorbed_by_an_opaque_piece_percent": 48, "daylight_through_a_10_nm_film_percent": 29, "width_of_hyperbolic_range_eV": 0.0, "absorption_of_a_small_sphere_in_water_um2_per_um3": {"400 to 700 nm": 19, "700 to 1350 nm": 6.0}, "mean_interband_ε2_from_800_to_2500_nm": 27}, "ground_state": {"method": "r²SCAN", "program": "dft", "energy_above_hull_meV_per_atom": 49, "magnetic_order": "antiferromagnetic"}, "notes_on_the_results": {"notes": ["The free electrons' plasma energy is 3.71 eV (3.5 across c and 4.0 along c). The plasmon is given for light polarised along c, where the crystal conducts best. That polarisation's ε₁ first rises through zero at 0.58 eV, but with an ε₂ of 40 that is too damped to count as a plasmon. The lowest zero that is sharp, or has little loss, is the plasmon at 16.29 eV.", "Up to 8 eV, the mean ε₂ of the transitions between bands has local peaks of 36 at 0.8 eV and 11 at 4.1 eV. For light polarised along c, the ε₂ of the transitions between bands is already over 1 at 0.3 eV, the lowest energy that is looked at, so no onset is given. A clear window, in which it stays under 1 just above the plasmon, is looked for only where the plasmon lies under 5 eV.", "At 633 nm, depending on the polarisation, it reflects 49% across c and 55% along c, a contrast of 6 points.", "The absorption of a small sphere of it in water has no strong, clear peak between 0.5 and 5 eV, but rises to 51 μm² per μm³ by 5 eV. The sphere's plasmon needs ε₁ near −3.5 and a small ε₂.", "From 4.17 eV to 5.22 eV, ε₁ is negative for one polarisation and positive for another, and that is the widest of several such stretches. But to count as hyperbolic it has to be larger in size than ε₂ in both, and no such range is 0.05 eV wide. Within that stretch it comes nearest at 4.48 eV, where ε is 1.7 + 7.0i across c and −2.8 + 11i along c.", "The remaining notes are on the crystal's structure and ground state.", "Only some starts reach its moments, and DFT often gives such a metal moments that the real one lacks, so this one's may not be real."]}, "run_times": {"this_property": ["r²SCAN single point with independent-particle optics (5 atoms, 1,458 k-points, 70 bands, k·p interpolation between the k-points, spin-polarised): 2.3 min on 4 vCPUs (AMD EPYC)."]}}